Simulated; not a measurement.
{"material": "amorphous SiO₂/largely crystalline HfO₂ with an oxide layer of Ag, at 10.9×10¹⁴ cations/cm²", "family": "thinner and thicker dipole layers between amorphous silica and largely crystalline hafnia", "design": {"dopant": "Ag", "codopant": null, "share": 50, "cations": 12}, "added_cations_1e14_per_cm2": {"Ag": 10.88}, "method": "Learned potentials made this structure. NEP89 quenched the two films, and PET-MAD relaxed them, and then, with every mass set to 25 u, melted the middle of the stack at 5000 K, held it at 3200 K for 4.5 ps, cooled it to 1400 K in 9 ps and then to 100 K, and relaxed it. r²SCAN at 500 eV (PAW, Γ point, dipole correction) then relaxed it for up to 12 steps, towards 0.12 eV/Å. Atoms tagged 0 stayed where the potentials put them, and those tagged 2 moved as one body. The undoped stacks' and crystalline oxides' values were calculated beforehand in the DFT code, with the same PAW files. A threshold shift is the vacuum step of a blank, which is the same stack with a layer of HfO₂, less this stack's. The blank's layer has as many cations as this one. What HSE06 adds to the blank is taken from a blank with eight. No cell was tested for whether bonds still join the silica to the hafnia.", "check_against_measurements": "At this dose the method failed its check. With La, Al and Y, mean shifts from the blank were 0.37 V off, where predicting no shift gives 0.29, though the three came out in the measured order. From the stack with no layer, which wasn't the check's zero, they were 0.20 V off. The measured values were interpolated or scaled from other doses, and the other elements and quantities are unchecked at this one. No measured shift was compared for Ag.", "limits": "There is no silicon channel, gate metal or fixed charge, and the layer was put at the interface by hand. The potentials have no explicit long-range electrostatics. PET-MAD's energies favour large dipoles more than r²SCAN's do, so it probably exaggerates differences between layers. The slab's free faces can set its gap. The melt's height is fixed by an assumed volume for each oxide, which the added thickness mostly repeats.", "note": "This is one small glass. Its step scatters from glass to glass by 0.6 to 1.2 V, depending on the layer, so only the mean of many is a prediction. A state's shares are as the DFT code divides it among the atoms, and another division would give other shares.", "zero_of_the_shifts": "The blank only adds HfO₂ to HfO₂, which should shift nothing, yet its vacuum step lies 0.41 ± 0.05 V from that of the stack with no layer, for an unknown cause. So the zero of these shifts is unsure by about that much, and those from the blank were mostly more negative than the measured ones.", "threshold_shift_of_all_cells_V": {"mean": -1.134, "standard_error": 0.082, "cells": 111, "mean_from_the_stack_with_no_layer": -0.73}, "r2SCAN": {"vacuum_step_hafnia_less_silica_eV": -1.153, "slab_gap_eV": 1.246, "highest_filled_state_shares": {"Si": 0.0, "O": 0.35, "Hf": 0.02, "Ag": 0.62}, "lowest_empty_state_shares": {"Si": 0.01, "O": 0.35, "Hf": 0.03, "Ag": 0.61}, "threshold_shift_V": -0.162, "largest_force_left_eV_per_angstrom": 0.27, "dopants": {"Ag": {"effective_coordination_number": 2.36, "oxygen_bond_angstrom": 2.228, "share_of_its_oxygens_on_Si": 0.44, "share_of_its_oxygens_on_Hf": 0.61}}, "Si_O_Si_bridges": 44, "oxygens_on_one_Si": 8, "O_O_bonds": 0}, "structure_from_the_learned_potentials": {"cell_angstrom": [10.5, 10.5, 29.0], "elements": "Si Si Si Si O Si O O O O O O O O Si O Si O O O O Si Si O Si O Si Si O Si O Si O O Si O O Si Si O Si O O O Si O Si O O O O O O O O Si O O O Si O O O O O O Si O O O Si O O O O Hf Hf Hf O O Hf O Hf O Hf O O Hf O O Hf Hf O O Hf Hf O O Hf Hf O O O O Hf O O Hf O Hf O O Hf O O O O O O O Hf O O O O Hf Hf O O O O O Hf Hf O O O O O O O O Hf Hf Ag Ag Ag O Ag Ag Ag Ag O Ag Ag O O O Ag Ag Ag O", "tags": "101101010100101010011001100100000010100100011100110111110010110101011110122222222111122111122121111111221112212121212212111211212211122212122222111111111111111111", "positions_angstrom": [[5.051, 9.589, 11.762], [0.029, 0.477, 6.018], [3.08, 2.518, 11.484], [1.304, 1.015, 9.64], [0.359, 4.674, 5.379], [8.88, 1.592, 10.114], [9.82, 3.483, 7.401], [8.27, 1.292, 11.62], [0.684, 6.24, 7.589], [6.701, 9.529, 11.863], [0.181, 1.954, 5.367], [3.672, 9.9, 7.67], [10.085, 7.646, 9.807], [10.15, 7.222, 5.39], [4.232, 4.064, 9.227], [7.643, 7.976, 5.468], [10.261, 6.26, 8.95], [6.54, 6.491, 7.266], [8.519, 3.264, 5.098], [4.698, 10.107, 10.233], [1.326, 8.392, 11.718], [5.299, 6.483, 8.278], [2.772, 0.63, 7.069], [1.904, 3.657, 11.515], [8.152, 10.217, 12.216], [7.267, 3.893, 7.32], [9.726, 9.904, 8.539], [1.87, 4.944, 10.563], [4.418, 3.445, 7.77], [9.18, 8.419, 5.895], [9.658, 9.838, 5.219], [4.358, 3.107, 6.199], [4.987, 6.878, 5.187], [2.139, 1.494, 8.297], [9.496, 7.749, 16.691], [1.559, 10.446, 6.227], [4.215, 8.128, 11.789], [0.732, 6.16, 5.959], [6.57, 6.749, 5.678], [5.279, 8.008, 8.829], [3.713, 6.039, 5.85], [9.44, 8.628, 7.514], [3.912, 6.239, 7.454], [4.287, 3.004, 10.456], [4.126, 9.13, 9.045], [2.582, 6.182, 11.334], [8.556, 4.02, 8.275], [9.779, 0.637, 7.463], [4.502, 10.322, 13.062], [9.667, 6.948, 12.455], [2.232, 6.563, 5.457], [10.485, 1.865, 10.07], [5.317, 5.297, 9.392], [9.406, 9.422, 11.587], [8.267, 2.976, 9.51], [10.217, 8.02, 11.436], [7.074, 5.351, 5.027], [8.817, 5.601, 8.598], [8.187, 8.754, 16.862], [9.993, 3.36, 5.79], [0.391, 5.26, 10.061], [2.356, 1.171, 10.875], [3.708, 4.437, 5.502], [0.679, 10.028, 9.299], [3.584, 1.677, 6.11], [0.307, 8.694, 16.861], [7.146, 3.866, 5.696], [2.728, 4.645, 9.237], [2.841, 8.304, 9.618], [8.545, 0.114, 9.435], [2.727, 7.782, 11.153], [5.812, 2.971, 5.466], [2.405, 0.457, 18.28], [0.704, 6.754, 23.92], [7.707, 6.753, 23.913], [4.207, 0.134, 22.442], [5.956, 2.799, 23.543], [7.706, 0.136, 22.444], [5.956, 4.27, 22.15], [9.458, 6.798, 21.957], [9.455, 2.798, 23.549], [7.768, 5.519, 20.339], [4.02, 9.598, 18.626], [4.061, 4.024, 15.999], [2.35, 1.913, 19.699], [5.957, 6.797, 21.957], [9.457, 4.27, 22.159], [3.954, 4.301, 17.946], [7.345, 7.858, 19.427], [4.142, 5.449, 20.312], [3.529, 9.991, 14.89], [7.707, 5.384, 22.44], [7.702, 3.946, 23.97], [0.696, 6.002, 20.233], [0.707, 5.386, 22.445], [4.684, 2.788, 14.615], [2.763, 5.907, 17.995], [9.728, 8.699, 19.456], [9.47, 1.812, 19.894], [5.975, 1.564, 19.835], [7.629, 2.672, 19.379], [6.415, 3.528, 14.267], [2.453, 1.55, 21.96], [2.455, 9.522, 22.159], [0.685, 9.81, 18.5], [6.024, 0.015, 18.474], [9.466, 0.547, 18.281], [0.704, 0.136, 22.445], [5.958, 1.547, 21.96], [5.967, 6.394, 19.714], [2.452, 6.801, 21.962], [0.561, 2.909, 19.919], [4.206, 5.385, 22.441], [2.16, 8.573, 19.147], [4.208, 6.751, 23.915], [3.642, 2.468, 12.965], [9.455, 9.521, 22.154], [4.207, 3.944, 23.968], [4.839, 1.066, 15.517], [5.957, 9.519, 22.153], [7.908, 9.61, 18.72], [7.773, 0.326, 20.393], [9.523, 7.067, 15.225], [0.706, 1.504, 23.92], [4.474, 2.789, 19.339], [9.324, 6.742, 19.766], [2.456, 2.798, 23.546], [0.713, 0.414, 20.313], [7.705, 9.195, 23.97], [0.703, 9.196, 23.971], [1.898, 0.392, 15.045], [5.762, 5.36, 18.041], [2.57, 6.739, 19.786], [2.455, 8.049, 23.547], [4.207, 9.193, 23.969], [0.706, 3.947, 23.973], [4.541, 7.868, 19.478], [7.706, 1.504, 23.919], [4.194, 9.174, 16.695], [4.205, 1.502, 23.914], [2.456, 4.271, 22.156], [9.456, 1.55, 21.963], [5.956, 8.047, 23.543], [9.455, 8.048, 23.543], [0.889, 7.552, 14.158], [6.186, 8.095, 15.968], [8.19, 3.242, 17.399], [9.387, 2.98, 15.673], [2.874, 6.96, 16.156], [0.635, 3.032, 16.849], [6.755, 0.347, 15.022], [4.94, 7.024, 13.857], [8.406, 10.309, 13.814], [10.423, 0.104, 14.544], [6.419, 5.378, 15.558], [4.168, 0.386, 20.312], [9.428, 6.532, 17.783], [2.994, 8.078, 14.356], [7.736, 7.015, 13.709], [9.38, 4.998, 15.39], [8.315, 2.519, 13.78], [2.319, 3.131, 18.095]]}, "structure_after_r2SCAN": {"cell_angstrom": [10.5, 10.5, 29.0], "elements": "Si Si Si Si O Si O O O O O O O O Si O Si O O O O Si Si O Si O Si Si O Si O Si O O Si O O Si Si O Si O O O Si O Si O O O O O O O O Si O O O Si O O O O O O Si O O O Si O O O O Hf Hf Hf O O Hf O Hf O Hf O O Hf O O Hf Hf O O Hf Hf O O Hf Hf O O O O Hf O O Hf O Hf O O Hf O O O O O O O Hf O O O O Hf Hf O O O O O Hf Hf O O O O O O O O Hf Hf Ag Ag Ag O Ag Ag Ag Ag O Ag Ag O O O Ag Ag Ag O", "tags": "101101010100101010011001100100000010100100011100110111110010110101011110122222222111122111122121111111221112212121212212111211212211122212122222111111111111111111", "positions_angstrom": [[5.103, 9.552, 11.701], [0.029, 0.477, 6.018], [3.054, 2.525, 11.462], [1.298, 1.015, 9.636], [0.359, 4.674, 5.379], [8.87, 1.584, 10.106], [9.82, 3.483, 7.401], [8.236, 1.278, 11.603], [0.684, 6.24, 7.589], [6.744, 9.449, 11.823], [0.181, 1.954, 5.367], [3.672, 9.9, 7.67], [10.122, 7.667, 9.784], [10.15, 7.222, 5.39], [4.227, 4.07, 9.221], [7.643, 7.976, 5.468], [10.264, 6.265, 8.945], [6.54, 6.491, 7.266], [8.519, 3.264, 5.098], [4.734, 10.108, 10.195], [1.359, 8.383, 11.755], [5.299, 6.483, 8.278], [2.772, 0.63, 7.069], [1.882, 3.658, 11.491], [8.155, 10.198, 12.212], [7.267, 3.893, 7.32], [9.726, 9.904, 8.539], [1.865, 4.954, 10.551], [4.418, 3.445, 7.77], [9.18, 8.419, 5.895], [9.658, 9.838, 5.219], [4.358, 3.107, 6.199], [4.987, 6.878, 5.187], [2.139, 1.494, 8.297], [9.023, 7.868, 16.494], [1.559, 10.446, 6.227], [4.267, 8.107, 11.76], [0.732, 6.16, 5.959], [6.57, 6.749, 5.678], [5.279, 8.005, 8.825], [3.713, 6.039, 5.85], [9.44, 8.628, 7.514], [3.912, 6.239, 7.454], [4.273, 3.008, 10.454], [4.126, 9.125, 9.035], [2.6, 6.176, 11.327], [8.556, 4.02, 8.275], [9.779, 0.637, 7.463], [4.564, 10.375, 12.944], [9.75, 6.835, 12.341], [2.232, 6.563, 5.457], [10.474, 1.857, 10.073], [5.317, 5.297, 9.396], [9.429, 9.386, 11.639], [8.262, 2.975, 9.513], [10.261, 8.0, 11.422], [7.074, 5.351, 5.027], [8.817, 5.601, 8.598], [7.678, 8.838, 16.672], [9.993, 3.36, 5.79], [0.388, 5.259, 10.046], [2.347, 1.164, 10.877], [3.708, 4.437, 5.502], [0.68, 10.028, 9.298], [3.584, 1.677, 6.11], [-0.193, 8.86, 16.682], [7.146, 3.866, 5.696], [2.725, 4.648, 9.23], [2.844, 8.314, 9.633], [8.545, 0.098, 9.439], [2.762, 7.778, 11.169], [5.812, 2.971, 5.466], [1.948, 0.617, 18.12], [0.253, 6.919, 23.765], [7.257, 6.919, 23.758], [3.756, 0.3, 22.287], [5.505, 2.965, 23.388], [7.256, 0.302, 22.289], [5.506, 4.435, 21.995], [9.008, 6.964, 21.802], [9.005, 2.964, 23.394], [7.309, 5.689, 20.182], [3.559, 9.777, 18.528], [3.755, 4.059, 15.945], [1.888, 2.059, 19.562], [5.507, 6.963, 21.802], [9.006, 4.436, 22.003], [3.52, 4.445, 17.879], [6.891, 8.042, 19.286], [3.691, 5.595, 20.13], [3.562, 10.108, 14.724], [7.256, 5.55, 22.284], [7.252, 4.112, 23.815], [0.244, 6.166, 20.07], [0.256, 5.552, 22.29], [4.603, 3.06, 14.529], [2.32, 6.067, 17.831], [9.276, 8.847, 19.278], [9.032, 1.946, 19.744], [5.556, 1.719, 19.686], [7.207, 2.772, 19.076], [5.999, 4.391, 13.988], [2.002, 1.716, 21.805], [2.005, 9.688, 22.004], [0.233, 9.949, 18.331], [5.582, 0.169, 18.356], [9.017, 0.69, 18.098], [0.254, 0.302, 22.29], [5.508, 1.712, 21.804], [5.519, 6.614, 19.626], [2.002, 6.966, 21.806], [0.105, 3.056, 19.758], [3.756, 5.551, 22.286], [1.705, 8.714, 18.949], [3.757, 6.917, 23.76], [3.604, 2.5, 12.958], [9.005, 9.687, 21.998], [3.756, 4.11, 23.813], [4.842, 1.288, 15.342], [5.506, 9.684, 21.998], [7.454, 9.771, 18.534], [7.338, 0.48, 20.231], [9.174, 7.172, 15.038], [0.255, 1.67, 23.765], [4.053, 2.955, 19.223], [8.877, 6.897, 19.608], [2.006, 2.964, 23.39], [0.256, 0.564, 20.14], [7.254, 9.361, 23.815], [0.252, 9.362, 23.816], [1.845, 0.321, 14.746], [5.299, 5.64, 17.888], [2.112, 6.901, 19.632], [2.004, 8.215, 23.392], [3.756, 9.359, 23.814], [0.256, 4.112, 23.818], [4.065, 8.055, 19.406], [7.256, 1.669, 23.764], [3.899, 9.391, 16.621], [3.755, 1.668, 23.759], [2.006, 4.437, 22.001], [9.005, 1.715, 21.808], [5.506, 8.213, 23.388], [9.005, 8.213, 23.388], [0.787, 7.888, 14.278], [5.626, 7.967, 16.217], [7.894, 3.015, 17.06], [9.077, 3.023, 15.317], [2.784, 7.036, 16.029], [0.308, 3.113, 16.586], [6.746, 0.57, 14.911], [4.81, 6.469, 13.915], [8.348, 10.35, 13.804], [10.346, 0.233, 14.427], [6.5, 5.312, 16.087], [3.716, 0.566, 20.162], [8.94, 6.674, 17.614], [3.23, 8.061, 14.264], [7.739, 6.468, 13.233], [9.153, 5.078, 15.201], [7.726, 2.86, 13.456], [1.892, 3.298, 17.954]]}, "run_times": ["melt and quench of 2 cells with the learned potential PET-MAD, 64 runs (162 atoms): 2,714 to 6,648 s each on 4 vCPUs (AMD EPYC, Intel Xeon).", "r²SCAN relaxation, 126 runs (162 atoms): 126 to 1,139 s each on 16 vCPUs (AMD EPYC, Intel Xeon).", "HSE06 single point, 3 runs (162 atoms): 479 to 527 s each on 16 vCPUs (AMD EPYC)."]}